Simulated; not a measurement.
{"formula": "CaScPt", "space_group": "Pnma", "property": "relaxed structure and formation energy", "method": {"name": "r²SCAN", "program": "our DFT code", "known_error": "On alloys and other crystals with few anions or none in our tests, it missed measured formation enthalpies by 0.05 eV per atom and volumes by 1.5% on average. Its competing phases and elements may have used any of our builds. Put on one zero, their energies agreed within 0.13 meV per atom in nine of ten, but about one magnetic run in fifty ended in another state."}, "notes": ["A learned potential took the relaxation's first steps, and DFT finished it. No distortion of lower symmetry was looked for, except any that an order of spins or orbitals brings, so the crystal may be unstable against one.", "The values with spin–orbit coupling rest on a further run, with no atom moved. All the others leave it out.", "The hull is built from a list of measured and predicted phases of these elements, in the same method. Most of those were relaxed by a learned potential and then loosely by DFT, which in a few left the potential's cell as it was.", "In our tests the cohesive energies of 22 transition metals missed by 0.4 eV per atom on average, and a compound carries its elements' errors in proportion.", "The states at the Fermi level are averaged over about 0.1 eV.", "The formation energy is relative to fcc Ca, hcp Sc (ferromagnetic in r²SCAN, unlike the real metal; the moments lower that metal by about 40 meV per Sc atom) and fcc Pt."], "values": {"formation_energy_eV_per_atom": -0.943, "energy_above_hull_meV_per_atom": 0, "cohesive_energy_eV_per_atom": 4.87, "band_gap_eV": 0.0, "states_at_fermi_level_per_eV_per_atom": 0.87, "unenhanced_sommerfeld_coefficient_mJ_per_K2_per_mol_of_atoms": 2.04, "density_g_per_cm3": 6.67, "volume_Å3_per_atom": 23.26, "magnetic_order": "none", "formation_energy_with_spin_orbit_eV_per_atom": -0.936, "band_gap_with_spin_orbit_eV": 0.0, "states_at_fermi_level_with_spin_orbit_per_eV_per_atom": 0.83, "dimensions_of_bonding": 3, "is_polar": false, "nearest_neighbours_Å": {"Sc–Pt": 2.72, "Ca–Pt": 3.13}, "neighbours": {"Ca": "5 Pt (1 at 3.13, 2 at 3.18 and 2 at 3.22 Å), 6 Sc at 3.36 to 3.52 Å and 2 Ca at 3.67 Å", "Sc": "4 Pt (3 at 2.72 and 1 at 2.92 Å), 2 Sc at 3.27 Å and 6 Ca at 3.36 to 3.52 Å [distorted cuboctahedron]", "Pt": "4 Sc (3 at 2.72 and 1 at 2.92 Å) and 5 Ca (1 at 3.13, 2 at 3.18 and 2 at 3.22 Å)"}, "lowest_mixture_of_other_formulas": [{"formula": "Ca7Pt3", "space_group": "Pnma", "share_of_atoms": 0.476, "formation_energy_eV_per_atom": -0.769, "structure_is_by_analogy": true}, {"formula": "Sc2Pt", "space_group": "Pnma", "share_of_atoms": 0.286, "formation_energy_eV_per_atom": -1.047, "structure_is_from": "the Materials Project"}, {"formula": "Sc3Pt2", "space_group": "P-3m1", "share_of_atoms": 0.238, "formation_energy_eV_per_atom": -1.157, "structure_is_from": "OQMD"}], "energy_above_that_mixture_meV_per_atom": -2}, "structure": {"cell": {"a": 7.526, "b": 4.35, "c": 8.525}, "sites": [["Ca", "4c", 0.0239, 0.25, 0.1721], ["Sc", "4c", 0.143, 0.25, 0.5669], ["Pt", "4c", 0.2856, 0.25, 0.886]], "relaxed_in": "r²SCAN", "before_relaxation": {"source": "a guess, made by putting other elements into another crystal's structure, and relaxing or resizing it with learned potentials", "space_group": "Pnma", "cell": {"a": 7.453, "b": 4.469, "c": 8.349}, "sites": [["Ca", "4c", 0.0219, 0.25, 0.1742], ["Sc", "4c", 0.1449, 0.25, 0.5715], ["Pt", "4c", 0.288, 0.25, 0.8926]]}}, "notes_on_the_results": {"notes": ["An estimate puts this formula's other structure higher. It rests on a stored DFT result in VASP's r²SCAN, shifted by a fit to the scale of our DFT code's r²SCAN. Only the shift depends on a structure that a learned potential relaxed. The nearest is in space group P4/nmm, and is estimated to lie about 10 meV per atom higher.", "The relaxed crystal is itself among the listed phases, one built by analogy with a form of CaMgPd.", "No lower state came from starting with parallel or opposed spins."]}, "run_times": {"relaxation_and_ground_state": ["The learned potential PET-MAD, first guess at the structure, which DFT may not use (12 atoms): 10 s on 4 vCPUs (AMD EPYC).", "Our DFT code, r²SCAN single point, 10 runs (12 atoms): from 15 s (108 k-points, light settings) to 49 s (108 k-points, spin-polarised, light settings) on 4 vCPUs (AMD EPYC), summing to 5.7 min.", "Our DFT code, r²SCAN single point, 6 runs: from 10 s (12 atoms, 108 k-points, spin-polarised, light settings) to 23 s (24 atoms, 54 k-points, spin-polarised, light settings) on 16 vCPUs (AMD EPYC), summing to 87 s.", "Our DFT code, r²SCAN relaxation (12 atoms, 144 k-points, 6 steps): 16 s on 16 vCPUs (AMD EPYC).", "Our DFT code, r²SCAN single point with band energies (12 atoms, 168 k-points, bands at 170 k-points): 16 s on 16 vCPUs (AMD EPYC).", "Our DFT code, r²SCAN single point with density of states (12 atoms, 72 k-points, 576-point k-mesh for the density of states): 16 s on 16 vCPUs (AMD EPYC).", "Our DFT code, r²SCAN+SOC single point with density of states (12 atoms, 72 k-points, 576-point k-mesh for the density of states): 39 s on 16 vCPUs (AMD EPYC).", "Together these used 70 vCPU-minutes."]}}